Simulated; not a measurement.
{"film": "amorphous In–Si–Zn oxide (In:Si:Zn = 3:1:2)", "defect": "one added H", "series": "Added H atoms in amorphous In–Si–Zn oxide (In:Si:Zn = 3:1:2), from site to site", "method": "Plane-wave PAW DFT in our DFT code, at the one k-point (¼, ¼, ¼) and at the film's own fixed lattice. r²SCAN found the structures, with the middle of a smooth cutoff at 330 eV in the searches and then at 540 eV. HSE06, DD-PBE0 and HISS are single points at those structures, at 510 eV. DD-PBE0 has 1/ε∞ = 0.282 of exact exchange, by the film's calculated ε∞, and HISS is a double range-separated hybrid. An even number of electrons was relaxed without spin, and then tested for a lower magnetic state in r²SCAN, but in the hybrids only at saddles with a narrow gap. \"HSE06, relaxed\" is no single point, but has each structure converged again in HSE06. At each charge DFT relaxed starting structures about the site, and for a full shell that stayed there a learned potential proposed more. The lowest form at the site was taken, which needn't be the lowest in the cell. Where hops were searched, it then settled, step by step, into any lower minimum that it reaches with its electrons kept, either over less than 0.2 eV or, if that minimum is no hop away, by a way no higher than its lowest hop. Values are for the settled form unless they say otherwise. H was searched throughout one sphere, of radius 3.5 Å about an O, so its forms lie at different places. At +1 it's a hydroxyl. At −1 it was searched as H⁻ on metal, and separately as a hydroxyl beside two electrons that metals trap within 4.2 Å of the H, and a level takes the lower of those in each method unless it says otherwise. That second search mostly began by drawing two metals together as the O between them made way, or by making room for a lone pair on any Sn, Sb or Ge. It had no learned potential, hops or settling, so how fast its form arises is unknown, and charge 0 wasn't started from it. A formation energy has the Fermi level at the conduction edge, counts O from ½O₂ and H from ½H₂ at rest, and has Kumagai and Oba's correction for a charge's images. A level (q/q′) is the Fermi level at which those charges tie. Levels are counted from the same method's conduction edge in the perfect cell, with its atoms at rest, so a negative one is in the gap and a positive one in the band. That edge is at Γ, from a 2×2×2 mesh. Electrons that spread over more than a quarter of the atoms are the band's, and give no value. Atoms' shares and charges, lengths and harmonic wavenumbers are r²SCAN's. A free energy adds the ideal gas and three modes for each atom that comes or goes, and no other change in the film's vibrations or edges. To see whether the glass itself had relaxed, each full shell's form was undone, with any missing O put back in the best of up to 25 holes. A form one hop away wasn't, and may include such a gain. It's the end of one of the lowest few hops, and others may end lower. A metal counts as bonded to O and to H within 2.65 and 2.45 Å for In, 2.15 and 1.95 Å for Si and 2.5 and 2.25 Å for Zn. A bond to O is broken or made if it passes that by 0.15 Å on both sides. Coordinates are in Å from the O, the vacant site, the H or the middle of two H.", "film's_making": "The film is modelled by 6 cubic and periodic cells of 145 atoms, with no surface and no hydrogen of their own. They're fully oxidised (In at +3, Si at +4, Zn at +2), so no cation dopes them, and they have no carriers. A learned potential cooled each from a melt, at 30 K/ps from 1,900 to 700 K, at no pressure. Its cations began mixed at random, and cells so small can't show whether they would separate. r²SCAN relaxed the cells to zero pressure, though a cube keeps a shear stress, mostly of 1 to 2 GPa, and aged them: it put a vacancy (neutral, and +2) or a proton at each O, or a hydride beside each metal atom, relaxed, undid that and relaxed again, and kept forms that were over 0.04 eV lower with no O–O or metal–metal bond. A wider search can still find lower ones. A sputtered or ALD film isn't made so, and its structure may differ.", "known_errors": "A random sample of defects was repeated, across some tens of amorphous oxides of In or Sn with various other cations. At the same structures, 34 r²SCAN levels differed in VASP by 0.03 eV, and 70 formation energies by 0.05 (root mean squares; 2 and 4% of the gap). From each method's conduction edge, 136 levels lay on average 0.53 eV higher in r²SCAN than in the RPA with G₀W₀'s edge, and 0.38 higher in HSE06 (20 and 14% of G₀W₀'s gap). DD-PBE0's and HISS's differed from the RPA's by 2 and 4% of it (root mean squares), though their gaps are 19 and 23% wider. None of those was a one-electron level, or that of a hydroxyl's own search. At 16 sites in ten oxides with other cations than In, Ga and Zn, about 50% more starts were added to r²SCAN's search for a hydroxyl at −1. Fourteen kept their energy within 0.05 eV. One came out 0.09 eV higher, and one 0.74 lower, which lowers its level by about a third of r²SCAN's gap. The following tests are of the same methods in amorphous In–Ga–Zn oxides. At 34 sites r²SCAN's search was repeated with twice the effort and another seed. Of their 60 forms, 49 kept their energy within 0.05 eV. Seven came out lower, by up to 0.4 eV (about 30% of r²SCAN's gap), and four higher, by up to 0.75. Forms in five compositions were relaxed again in cells eight times as large, in r²SCAN at the lower cutoff and with no new search. Some bare vacancies then gave their electrons to the band, and fell by 0.4 to 1.5 eV (30% of r²SCAN's gap or more), so the small cell can hold forms that a film wouldn't. They were all three neutral ones whose filled level lay within 0.3 eV of the conduction edge, three of 13 from there to 0.7, and seven of nine at +1 within 0.6, but none of 13 deeper forms. With electrons kept at the defect, 39 levels moved by 0.05 eV (root mean square; 4% of that gap), and 81 formation energies by 0.06, but 20 others, in which more than five atoms move over 0.5 Å, by 0.18 (15%). Those tests were made before the hydroxyl was searched at −1. With about twice the starts its energy stayed within 0.05 eV at 17 of 24 sites, fell at six, by up to 0.3 eV (about 25% of r²SCAN's gap), and rose at one, by 0.4. A site then also starts from the whole cell's other minima, which lowered about one in eight, by a median of 0.3 eV and up to 1.2. Others may be missed by as much. In cells eight times as large, 20 forms with two electrons trapped beside one H were relaxed again too. Five of the nine whose filled level lay over r²SCAN's conduction edge or within 0.3 eV of it gave them to the band, but none of 11 deeper ones. With their electrons kept, their levels moved by 0.05 eV (root mean square; 3% of r²SCAN's gap). With the hydroxyl, 13 r²SCAN levels differed in VASP by 0.02 eV (2% of the gap), and 11 lay on average 0.57 eV over the RPA's, HSE06's 0.36 over, DD-PBE0's 0.04 under and HISS's 0.06 over (19, 12, 1 and 2% of G₀W₀'s gap). The correction for images puts its whole charge at the H, which by a model of two point charges lowers its level by about 0.02 eV.", "lab_check": "Nothing that this method gives for defects in this film has been checked against measurements. Against six measured amorphous oxides with Sn or Mg, HSE06's gaps were on average 31% too narrow, and HISS's and DD-PBE0's 12 and 15% off (root mean squares). What follows is of the same method in oxides of In, Ga and Zn alone. We found no measured thermodynamic level or formation energy of this defect in an amorphous film, so those and their trends with composition are unchecked. r²SCAN and HSE06 make H a shallow donor in crystalline ZnO, In₂O₃ and β-Ga₂O₃, as H or muonium is observed to be, while DD-PBE0 and HISS put its (+1/−1) level 0.3 eV under β-Ga₂O₃'s conduction edge. In dense amorphous InGaZnO₄ each method makes the lowest H⁺ stabler than the lowest H⁻ up to the conduction edge, in all eight cells, and in HSE06 no neutral atom was stable at any of 58 sites, as measured carriers and muons imply. A hydroxyl beside two trapped electrons, which was searched after that check, is stabler than the cell's lowest H⁺ at the edge in one of them in DD-PBE0 and HISS, and in none in r²SCAN or HSE06. With no bar set, H⁻'s filled level there (at the 50 or so sites where it stood out from the valence band) was on average 27% shallower in HSE06 than a measured state that grows with H but may be OH's, and 3 to 6% deeper in HISS and DD-PBE0. Five of hydrogen's harmonic wavenumbers in crystalline ZnO and In₂O₃ were 5.3% from measured ones in r²SCAN (root mean square, with the stretches' anharmonicity taken out), which just misses our bar of 5%. HSE06's gap of amorphous InGaZnO₄ is 21% under measured ones, and DD-PBE0's and HISS's are 8 to 9% over.", "cell": {"atoms": "In30 Si10 Zn20 O85", "side_Å": 12.19, "film's_density_g/cm³": 5.81}, "site": "cell 4, site 118, an O that was chosen at random, apart from its cell's others", "cell's_gap_eV": {"r²SCAN": 1.38, "HSE06": 2.46, "DD-PBE0": 3.46, "HISS": 3.33, "HSE06, relaxed": 2.53}, "calculated_static_permittivity_in_the_correction": 13.3, "charges": [{"charge": "+1", "starting_structures": "57, of which 8 went to another place or bonding", "hydrogen_is": "a hydroxyl", "hydrogen": [{"nearest_O_Å": 0.993, "next_O_Å": 1.77, "between_those_O_Å": 2.75, "nearest_O's_metals": "Si at 1.69 Å (4 O), In at 2.54 Å (6 O), In at 2.61 Å (5 O)", "Bader_charge_e": 0.64}], "from_the_chosen_site_Å": 3.39, "film's_change": {"furthest_move": "O by 0.37 Å"}, "atoms_within_3.5_Å_xyz": "H 0.00 0.00 0.00; O 0.34 0.42 -0.83; O -0.36 -0.90 1.48; Si 1.91 1.05 -0.73; Si -0.16 0.13 2.71; Zn -0.04 -2.68 0.55; O -0.70 1.60 2.18; O 0.74 -2.45 -1.28; O 2.18 1.96 0.60; In -0.16 -1.29 -2.73; O 3.01 -0.11 -0.58; Zn -2.57 -1.04 1.47; O 0.08 3.28 -0.82; In -0.19 2.03 -2.72; O -2.10 -2.64 0.45; In 0.57 3.10 1.30; O 1.37 0.49 3.11; O 1.99 1.83 -2.13", "H's_wavenumbers_cm⁻¹": [3180, 1160, 827], "formation_energy_eV": {"r²SCAN": -0.53, "HSE06": -0.38, "DD-PBE0": 0.04, "HISS": -0.03, "HSE06, relaxed": -0.35}, "of_which_the_images'_correction_in_r²SCAN_eV": 0.12}, {"charge": "0", "searched_without": "any start from the hydroxyl beside trapped electrons, which with one electron may be a form too, and the lowest", "starting_structures": "2, of which 1 gave electrons to the conduction band", "hydrogen_is": "H on metal", "hydrogen": [{"nearest_O_Å": 2.495, "its_metals": "Zn at 1.67 Å (4 O), In at 2.31 Å (5 O)", "Bader_charge_e": -0.15}], "from_the_chosen_site_Å": 2.58, "film's_change": {"furthest_move": "O by 0.16 Å"}, "formation_energy_eV": {"r²SCAN": 1.89, "HSE06": 2.24, "DD-PBE0": 2.28, "HISS": 2.37}}, {"charge": "−1", "searched_as": "H⁻ on metal", "starting_structures": "45, of which 8 went to another place or bonding and 5 gave electrons to the conduction band", "hydrogen_is": "H on metal", "hydrogen": [{"nearest_O_Å": 2.729, "its_metals": "Zn at 1.68 Å (3 O), In at 1.84 Å (5 O)", "Bader_charge_e": -0.43}], "from_the_chosen_site_Å": 2.72, "film's_change": {"furthest_move": "O by 0.60 Å", "move_over_0.5_Å": "2 O", "bonds_broken": "1 Zn–O", "bonds_made": "1 Zn–O"}, "atoms_within_3.5_Å_xyz": "H 0.00 0.00 0.00; Zn -0.08 -0.82 1.47; In -1.08 0.21 -1.48; O 2.57 0.42 -0.83; O 0.21 -2.65 0.64; O -1.00 0.53 2.50; O 0.15 -1.18 -2.47; O -1.99 1.89 -0.20; O 0.06 2.08 -1.81; O -2.19 -1.56 -0.80; O 1.92 -1.11 2.05; In -0.65 -2.90 -1.37; O 1.63 1.52 2.46; Si -1.04 3.00 -1.05; In 2.25 -1.23 -2.30", "H's_wavenumbers_cm⁻¹": [1708, 901, 674], "highest_filled_Kohn–Sham_level_with_over_8%_on_H,_where_near_or_over_the_valence_edge_eV": {"r²SCAN": -1.08, "HSE06": -2.03, "DD-PBE0": -3.02, "HISS": -2.85, "HSE06, relaxed": -2.13}, "formation_energy_eV": {"r²SCAN": 0.92, "HSE06": 0.8, "DD-PBE0": 0.35, "HISS": 0.35, "HSE06, relaxed": 0.75}, "of_which_the_images'_correction_in_r²SCAN_eV": 0.12, "to_add_for_a_free_energy_eV": {"for its H, against 0.05 bar of H₂": {"100 °C": 0.32}}}, {"charge": "−1", "searched_as": "a hydroxyl beside two trapped electrons", "starting_structures": "95, of which 42 gave electrons to the conduction band, 6 went to another place or bonding and 9 trapped their charge elsewhere in the film", "hydrogen_is": "a hydroxyl", "hydrogen": [{"nearest_O_Å": 0.976, "next_O_Å": 1.67, "between_those_O_Å": 2.62, "nearest_O's_metals": "Zn at 1.94 Å (5 O), In at 2.08 Å (6 O)", "Bader_charge_e": 0.62}], "trapped_electrons": {"of_the_highest_filled_level": "Zn with 3 O has 16% (and gains 0.43 e), In with 4 O has 14% (and gains 0.48 e), In with 6 O has 6% (and gains 0.21 e)", "closest_of_those_metals": "Zn–In at 2.86 Å, against 3.51 in the perfect film"}, "from_the_chosen_site_Å": 3.08, "film's_change": {"furthest_move": "O by 2.93 Å", "move_over_0.5_Å": "4 O and 1 Zn", "bonds_broken": "5 In–O and 2 Zn–O", "bonds_made": "3 In–O and 3 Zn–O"}, "atoms_within_3.5_Å_xyz": "H 0.00 0.00 0.00; O -0.95 -0.05 0.23; O 1.43 0.19 -0.83; Zn -1.33 -1.14 1.79; In -2.18 0.03 -1.43; O 0.74 -1.42 2.27; O -1.13 1.93 -1.83; O -1.00 -1.39 -2.44; O 0.45 1.21 2.73; In 1.13 -1.50 -2.40; Si 2.94 0.73 -0.45; In 0.99 1.84 -2.29; O -0.96 -2.91 0.74; Zn 1.06 -2.88 0.96; O 1.17 3.08 -0.45; O 1.89 -2.71 -0.81; Si 0.98 -0.24 3.30", "H's_wavenumbers_cm⁻¹": [3437, 1068, 752], "trapped_electrons'_Kohn–Sham_level_eV": {"r²SCAN": -0.06, "HSE06": -0.5, "DD-PBE0": -1.35, "HISS": -0.88, "HSE06, relaxed": -0.68}, "formation_energy_eV": {"r²SCAN": 1.04, "HSE06": 0.84, "DD-PBE0": 0.46, "HISS": 0.7, "HSE06, relaxed": 0.8}, "of_which_the_images'_correction_in_r²SCAN_eV": 0.09, "relaxed_at_+1,_in_r²SCAN_at_the_lower_cutoff": {"over_the_form_given_at_+1_eV": 0.55, "film's_furthest_atom_from_its_first_place_Å": 2.98}}], "level_(+1/−1)_from_the_conduction_edge_eV": {"r²SCAN": 0.72, "HSE06": 0.59, "DD-PBE0": 0.16, "HISS": 0.19, "HSE06, relaxed": 0.55}, "that_level_with_each_form_at_−1_eV": {"searched as H⁻ on metal": {"r²SCAN": 0.72, "HSE06": 0.59, "DD-PBE0": 0.16, "HISS": 0.19, "HSE06, relaxed": 0.55}, "searched as a hydroxyl beside two trapped electrons": {"r²SCAN": 0.78, "HSE06": 0.61, "DD-PBE0": 0.21, "HISS": 0.36, "HSE06, relaxed": 0.58}}, "stable_charge_at_the_conduction_edge,_before_any_hop": {"r²SCAN": "+1", "HSE06": "+1", "DD-PBE0": "+1", "HISS": "+1", "HSE06, relaxed": "+1"}, "those_methods_agree_on_it": true, "notes": ["At charge 0, in relaxed HSE06, the electrons lie in the conduction band, so there is no value.", "At charge 0, the program warns of gap_may_close in relaxed HSE06.", "At charge 0, relaxing in HSE06 led to another structure, with a move of 1.6 Å, so that has no value.", "In the second form at −1, in r²SCAN, the highest filled level lies over the conduction edge or within 0.3 eV of it, so in a larger cell the band may take its electrons.", "In the second form at −1, the film doesn't go back once the defect is undone, but in r²SCAN stays 1.61 eV over where it began."], "note_on_the_runs": "A run of rough relaxations has up to four, with the time of all and the steps of the longest.", "run_times": ["rough r²SCAN relaxations of a search, in our DFT code, 58 runs (145 to 146 atoms): 50 to 1,748 s each on 4 vCPUs (AMD EPYC, Intel Xeon).", "relaxations with a learned potential, and not DFT, 2 runs (146 atoms): 5 s each on one shared H100.", "r²SCAN relaxation and single point, in our DFT code, 6 runs (145 to 146 atoms): 125 to 293 s each on 8 vCPUs (AMD EPYC, Intel Xeon).", "single points in HSE06, DD-PBE0, HISS, with the search for lower states, in our DFT code, 4 runs (146 atoms): 470 to 2,168 s each on 16 vCPUs (AMD EPYC, Intel Xeon).", "HSE06 relaxation and single point, in our DFT code, 4 runs (146 atoms): 320 to 2,917 s each on 16 vCPUs (AMD EPYC, Intel Xeon).", "r²SCAN force constants by finite differences, in our DFT code, 3 runs (146 atoms): 120 to 554 s each on 8 vCPUs (AMD EPYC, Intel Xeon).", "the molecule H₂ in each method, in our DFT code (2 atoms): 59 s on one H200.", "single points in HSE06, DD-PBE0, HISS, with the search for lower states, in our DFT code (145 atoms): 36 s on one H100.", "HSE06 relaxation and single point, in our DFT code (145 atoms): 22 s on one H100.", "single points in r²SCAN, HSE06, DD-PBE0, HISS, with the search for lower states, in our DFT code (145 atoms): 92 s on one H100.", "single points in HSE06, with the search for lower states, in our DFT code (145 atoms): 34 s on one H100."]}